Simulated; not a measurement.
{"property": "binding energies and charge levels of a defect pair", "host": "bixbyite In₂O₃", "formula": "In2O3", "space_group": "Ia-3", "defect": "C on a site of O next to W on a site of In", "symbol": "C_O–W_In", "method": "The defects' values and the gaps are calculated by DFT, and not measured. The main ones are the hybrid HSE06's, with PBE0's and r²SCAN's beside them where those were obtained. The program is the DFT code, a plane-wave PAW code, at 420 eV, with one mean-value k-point in each supercell. In every functional the cell is held at r²SCAN's lattice, and the host's sites and the distances between them are r²SCAN's. At each charge r²SCAN relaxed many starts in the small cell (sites, bonds made or broken, spins and random moves), and the best of those in the main cell. HSE06 then relaxed the best few at the charges that might be stable, with further starts where a carrier might settle on one atom. PBE0, whose gap is wider, relaxed HSE06's lowest states again. Charged cells have Kumagai and Oba's correction (Phys. Rev. B 89, 195205), by our own code, with the static permittivity. Band edges are the perfect crystal's in the same functional, a hybrid's from a coarse mesh plus r²SCAN's change to a fine one, and they aren't shifted to the measured gap. As a check of the size, r²SCAN's lowest structures were relaxed again in the large cell. There is no spin–orbit coupling, dispersion term or vibrational energy. Each run's spin is collinear and fixed. Open shells with no net spin were tried only on dangling bonds in a covalent crystal, or where some moments had turned over by themselves. Holes on separate anions were mostly tried only with parallel spins, so their net spin is undecided.", "known_error": "Against 60 measured levels of pairs, most of them in Si and none a deep one in an oxide, this method's HSE06 missed by 0.09 eV on average and by at most 0.42, so close levels or spins may be in the wrong order, and 14 of the 60 came out metastable or at or beyond a band's edge. Against 18 measured binding energies HSE06 missed by 0.21 eV on average and by at most 0.74, nearly always binding too strongly. Other functionals' values weren't checked against measurements. Levels in wide-gap oxides and nitrides are probably less sure, since they move with the share of exact exchange. The large cell moved about 95% of r²SCAN's levels and bindings by 0.09 eV or less, though it tends to move a layered host's further. Searching 61 defects again, with three times the random moves, found a lower state in HSE06 for 5 of them, by 0.2 to 0.5 eV, and at 7 of 183 stable charges.", "definitions": "The two parts are nearest neighbours of their kinds of site, except where an atom has left its site and joins them, and an interstitial lies beside its partner or on an atom beside it. A binding energy is the separate parts' energy less the pair's, so it's positive where they attract. At a fixed charge the parts share it in the cheapest way that their counted states allow, which may leave a hole (h⁺) or an electron (e⁻) to the crystal. At a given Fermi level each has its own stable charge, and electrons come and go at that level. A neutral defect is the lowest of its neutral state and its charged ones with their carriers given to the crystal, at the band's edge or self-trapped. Each charge has the lowest sites, shape and spin that were found for it, so a level may join states on unlike sites. Levels are thermodynamic. Stable charges, structures and unlabelled values are HSE06's. A level at or just beyond an edge is of a localised state, and may lie inside the real gap, above all where HSE06's is too narrow. Another functional's values are for the same charges, from its own valence band, and may lie outside its own gap. They're left out where no such state was obtained in it, or its lowest isn't counted. A state isn't counted if a carrier has over 30% of its weight spread on the far half of the atoms, so shallow, hydrogen-like levels are missing, and such a donor or acceptor shows as charged across the gap. Nor is one in which the host breaks down at an extreme charge, by joining its anions with more holes than the parts bring or by further atoms leaving their sites, though most that have a milder charge's shape do count, as do most pairs with v_O at +2. Such states weren't searched in full. A state's energy is its cell's less the perfect cell's, with its electrons exchanged at the valence band's top and no reservoir for its atoms. Its nearest atoms are in Å from its middle. An atom's moment is the spin in its share of the cell, which can be a neighbour's dangling bond's. A small v is a vacancy.", "notes_with_values_in_HSE06_unless_they_name_another_method": ["Some of these results are doubtful; see the notes after them."], "band_gap_eV": {"HSE06": 2.6, "PBE0": 3.3, "r2SCAN": 1.66}, "binding_energies": {"at_fixed_charge": [{"reaction": "C_O(+5) + W_In(+3) → C_O–W_In(+8)", "binding_eV": {"HSE06": -4.81, "PBE0": -4.8, "r2SCAN": -5.03, "r2SCAN_in_the_large_cell": -5.3}}, {"reaction": "C_O(+4) + W_In(+3) → C_O–W_In(+7)", "binding_eV": {"HSE06": -3.86, "PBE0": -3.87, "r2SCAN": -3.91, "r2SCAN_in_the_large_cell": -3.87}}, {"reaction": "C_O(+4) + W_In(+3) + e⁻ → C_O–W_In(+6)", "binding_eV": {"HSE06": -2.35}}, {"reaction": "C_O(+2) + W_In(+3) → C_O–W_In(+5)", "binding_eV": {"HSE06": -1.59, "PBE0": -1.59, "r2SCAN": -1.58}}, {"reaction": "C_O(+2) + W_In(+3) + 2 e⁻ → C_O–W_In(+3)", "binding_eV": {"HSE06": 1.09}}, {"reaction": "C_O(+2) + W_In(+3) + 4 e⁻ → C_O–W_In(+1)", "binding_eV": {"HSE06": 2.67}}], "by_fermi_level_in_HSE06": [{"fermi_level": "the host's own trapped hole's", "reaction": "C_O(+6) + W_In(+3) + e⁻ → C_O–W_In(+8)", "binding_eV": {"HSE06": -6.15}}, {"fermi_level": "mid-gap", "reaction": "C_O(+6) + W_In(+3) + 6 e⁻ → C_O–W_In(+3)", "binding_eV": {"HSE06": -3.47}}, {"fermi_level": "the conduction band's bottom", "reaction": "C_O(+2) + W_In(+3) + 4 e⁻ → C_O–W_In(+1)", "binding_eV": {"HSE06": 2.67}}], "between_neutral_defects_in_HSE06": {"binding_eV": {"HSE06": 2.67}, "with_their_carriers_in_the_crystal": ["C_O–W_In(+1)", "C_O(+2)", "W_In(+3)"]}, "further_apart_in_r2SCAN": {"charge": 1, "about": "Some pairings beyond nearest neighbours, on the nearest pair's kinds of site, each relaxed once at its spin, with no search. A negative energy means that it's bound more strongly.", "pairings": [{"sites_apart_Å": 3.83, "energy_above_the_nearest_pair_eV": {"r2SCAN": 1.27}}, {"sites_apart_Å": 4.03, "energy_above_the_nearest_pair_eV": {"r2SCAN": 1.67}}, {"sites_apart_Å": 4.28, "energy_above_the_nearest_pair_eV": {"r2SCAN": 1.78}}, {"sites_apart_Å": 4.3, "energy_above_the_nearest_pair_eV": {"r2SCAN": 1.97}}, {"sites_apart_Å": 4.31, "energy_above_the_nearest_pair_eV": {"r2SCAN": 1.4}}, {"sites_apart_Å": 4.34, "energy_above_the_nearest_pair_eV": {"r2SCAN": 1.4}}, {"sites_apart_Å": 4.78, "energy_above_the_nearest_pair_eV": {"r2SCAN": 1.62}}, {"sites_apart_Å": 4.98, "energy_above_the_nearest_pair_eV": {"r2SCAN": 2.02}}]}}, "stable_charges_in_HSE06": [8, 7, 6, 5, 3, 1], "charge_transition_levels": [{"transition": "(+8/+7)", "above_valence_band_eV": {"HSE06": 0.29, "PBE0": 0.67, "r2SCAN": -0.93, "r2SCAN_in_the_large_cell": -1.13}, "below_conduction_band_in_HSE06_eV": 2.31}, {"transition": "(+7/+6)", "above_valence_band_eV": {"HSE06": 1.09, "PBE0": 1.47, "r2SCAN": 0.28, "r2SCAN_in_the_large_cell": 0.34}, "below_conduction_band_in_HSE06_eV": 1.51}, {"transition": "(+6/+5)", "above_valence_band_eV": {"HSE06": 1.11, "PBE0": 1.5, "r2SCAN": 0.3, "r2SCAN_in_the_large_cell": 0.33}, "below_conduction_band_in_HSE06_eV": 1.49}, {"transition": "(+5/+3)", "above_valence_band_eV": {"HSE06": 1.27, "PBE0": 1.64, "r2SCAN": 0.42, "r2SCAN_in_the_large_cell": 0.47}, "below_conduction_band_in_HSE06_eV": 1.34}, {"transition": "(+3/+1)", "above_valence_band_eV": {"HSE06": 1.81, "PBE0": 2.19, "r2SCAN": 1.0, "r2SCAN_in_the_large_cell": 1.02}, "below_conduction_band_in_HSE06_eV": 0.79}], "levels_of_metastable_charges_between": [{"transition": "(+5/+4)", "above_valence_band_eV": {"HSE06": 1.4, "r2SCAN": 0.43}, "below_conduction_band_in_HSE06_eV": 1.21}, {"transition": "(+4/+3)", "above_valence_band_eV": {"HSE06": 1.13, "r2SCAN": 0.42}, "below_conduction_band_in_HSE06_eV": 1.47}, {"transition": "(+3/+2)", "above_valence_band_eV": {"HSE06": 2.17, "r2SCAN": 1.16}, "below_conduction_band_in_HSE06_eV": 0.43}, {"transition": "(+2/+1)", "above_valence_band_eV": {"HSE06": 1.46, "r2SCAN": 0.84}, "below_conduction_band_in_HSE06_eV": 1.15}], "parts_alone": {"C_O": {"stable_charges_in_HSE06": [6, 4, 2], "charge_transition_levels": [{"transition": "(+6/+4)", "above_valence_band_eV": {"HSE06": 1.34, "PBE0": 1.72, "r2SCAN": 0.39, "r2SCAN_in_the_large_cell": 0.41}, "below_conduction_band_in_HSE06_eV": 1.26}, {"transition": "(+4/+2)", "above_valence_band_eV": {"HSE06": 2.24, "PBE0": 2.63, "r2SCAN": 1.45}, "below_conduction_band_in_HSE06_eV": 0.36}], "levels_of_metastable_charges_between": [{"transition": "(+6/+5)", "above_valence_band_eV": {"HSE06": 1.45, "PBE0": 1.84, "r2SCAN": 0.59, "r2SCAN_in_the_large_cell": 0.53}, "below_conduction_band_in_HSE06_eV": 1.16}, {"transition": "(+5/+4)", "above_valence_band_eV": {"HSE06": 1.24, "PBE0": 1.6, "r2SCAN": 0.19, "r2SCAN_in_the_large_cell": 0.3}, "below_conduction_band_in_HSE06_eV": 1.36}, {"transition": "(+3/+2)", "above_valence_band_eV": {"HSE06": 1.51, "r2SCAN": 0.74}, "below_conduction_band_in_HSE06_eV": 1.1}], "levels_at_or_just_beyond_an_edge_in_HSE06": [{"transition": "(+2/-1)", "above_valence_band_eV": {"HSE06": 2.73, "PBE0": 3.11, "r2SCAN": 1.87}, "below_conduction_band_in_HSE06_eV": -0.13, "below_conduction_band_in_PBE0_eV": 0.19}]}, "W_In": {"stable_charges_in_HSE06": [3], "charge_transition_levels": [], "levels_at_or_just_beyond_an_edge_in_HSE06": [{"transition": "(+3/+2)", "above_valence_band_eV": {"HSE06": 2.62, "PBE0": 3.0, "r2SCAN": 1.94}, "below_conduction_band_in_HSE06_eV": -0.01, "below_conduction_band_in_PBE0_eV": 0.31}]}}, "states": [{"method": "HSE06", "charge": 8, "stable_for_fermi_levels_eV": [0.0, 0.29], "net_spin_μB": 1, "structure": "One O lies between the sites, with 1 C at 1.23 Å, 4 O at 2.22 to 2.83 Å and 1 In at 2.31 Å. One C lies between the sites, with 3 O at 1.23 to 1.33 Å and 1 W at 2.80 Å. One W lies between the sites, with 6 O at 1.82 to 2.15 Å, 1 C at 2.80 Å and 1 In at 2.87 Å. A 4-fold site of O is empty, 2.44 Å from the O, 2.92 Å from the C and 3.20 Å from the W. A 6-fold site of In is empty, 1.61 Å from the O, 1.30 Å from the C and 1.71 Å from the W. A 4-fold site of O is empty, 1.26 Å from the O, 1.97 Å from the C and 3.41 Å from the W. Of the host's other atoms, these have drawn apart: In–O from 2.14 to 3.10 Å, In–O from 2.23 to 3.22 Å, In–O from 2.14 to 2.90 Å and O–In from 2.23 to 3.06 Å. Its largest moments, in μB, are 0.73 on W.", "energy_eV": {"HSE06": -4476.793}, "of_which_Kumagai_Oba_correction_eV": 8.403, "nearest_atoms": ["O 0.62 0.89 0.23", "C -0.61 1.00 0.24", "W -1.34 -1.45 -0.90", "O -1.34 1.41 1.21", "O -1.31 0.70 -0.86", "O -1.41 -1.38 0.92", "O 0.54 -1.64 -1.35", "O -1.67 -1.06 -2.77", "O -1.36 -3.39 -1.18", "O -3.48 -1.47 -0.77", "In 2.09 2.67 0.14", "In 2.50 -0.16 2.57", "In 2.13 -2.55 -0.11", "In -0.49 2.43 -2.35", "In 1.82 -0.41 -2.70", "In -0.61 -2.99 2.33", "O 3.36 -1.65 1.34", "O 0.84 -3.78 0.99", "O 0.48 1.05 -3.52", "O 0.87 3.64 -1.36", "O 3.22 1.09 0.93", "O 0.85 0.61 3.54", "In -3.19 2.08 -0.03", "O 0.48 3.47 1.39", "In -0.36 -2.99 -3.10", "In -3.28 -3.41 0.04"]}, {"method": "HSE06", "charge": 7, "stable_for_fermi_levels_eV": [0.29, 1.09], "net_spin_μB": 0, "structure": "One O lies between the sites, with 1 C at 1.26 Å, 2 O at 2.15 to 2.75 Å and 2 In at 2.24 to 2.38 Å. One W lies on a 6-fold site of In, with 5 O at 1.82 to 2.14 Å and 1 C at 2.16 Å. One C lies between the sites, with 2 O at 1.26 to 1.29 Å, 1 W at 2.16 Å and 1 In at 2.59 Å. A 4-fold site of O is empty, 1.03 Å from the O, 4.15 Å from the W and 2.15 Å from the C. A 4-fold site of O is empty, 3.01 Å from the O, 3.96 Å from the W and 3.58 Å from the C. The two empty sites are 3.56 Å apart.", "energy_eV": {"HSE06": -4476.504}, "of_which_Kumagai_Oba_correction_eV": 6.819, "nearest_atoms": ["O -0.36 0.22 -0.78", "W 1.01 1.01 1.98", "C -0.09 1.06 0.11", "O -0.67 2.21 -0.01", "O 0.17 2.36 2.87", "O 2.15 0.22 3.19", "O 2.09 2.15 0.99", "O -0.46 -0.12 2.56", "O 1.74 -0.60 0.78", "In 1.09 -1.48 -1.00", "In 0.98 1.22 -3.31", "In -1.73 -1.14 -3.28", "In -2.52 1.21 -0.77", "In -1.42 -4.03 -0.75", "In 0.94 -4.09 1.99", "In -1.87 -1.63 1.95", "O -0.53 -2.43 -1.94", "O -0.11 -0.27 -4.33", "O -0.49 -2.87 3.05", "O -2.70 -2.87 0.45", "O -0.53 -5.13 0.86", "O 2.23 -0.17 -2.18", "O -3.20 -0.33 -1.95", "O -2.88 -0.13 0.89", "In 0.93 3.88 -0.48"], "next_state_found": {"method": "HSE06", "higher_by_eV": {"HSE06": 0.34}, "net_spin_μB": 0, "structure": "One O lies between the sites, with 1 C at 1.26 Å, 2 O at 2.16 to 2.68 Å and 3 In at 2.23 to 2.77 Å. One W lies on a 6-fold site of In, with 6 O at 1.77 to 2.23 Å. One C lies between the sites, with 2 O at 1.26 to 1.30 Å and 1 In at 2.19 Å. A 4-fold site of O is empty, 2.14 Å from the O, 4.17 Å from the W and 1.66 Å from the C. A 4-fold site of O is empty, 1.37 Å from the O, 4.24 Å from the W and 2.59 Å from the C. The two empty sites are 3.33 Å apart."}}, {"method": "HSE06", "charge": 6, "stable_for_fermi_levels_eV": [1.09, 1.11], "net_spin_μB": 1, "structure": "One O lies between the sites, with 1 C at 1.29 Å, 2 In at 2.18 to 2.35 Å and 2 O at 2.18 to 2.61 Å. One W lies on a 6-fold site of In, with 5 O at 1.83 to 2.08 Å and 1 C at 2.08 Å. One C lies between the sites, with 2 O at 1.29 to 1.30 Å, 1 W at 2.08 Å and 1 In at 2.55 Å. A 4-fold site of O is empty, 1.43 Å from the O, 4.11 Å from the W and 2.56 Å from the C. A 4-fold site of O is empty, 2.45 Å from the O, 4.13 Å from the W and 2.44 Å from the C. The two empty sites are 3.56 Å apart. Of the host's other atoms, these have drawn apart: In–O from 2.23 to 3.14 Å. Its largest moments, in μB, are 0.54 on W, 0.12 on C and 0.10 on O.", "energy_eV": {"HSE06": -4475.411}, "of_which_Kumagai_Oba_correction_eV": 5.022, "nearest_atoms": ["O -0.36 0.04 -0.59", "W 0.67 1.56 1.82", "C 0.52 0.12 0.34", "O 1.38 -0.86 0.35", "O 1.95 0.64 2.76", "O -0.18 2.87 2.94", "O 2.04 2.63 0.87", "O -0.61 2.42 0.44", "O -0.70 0.27 2.69", "In 0.89 -1.36 -1.70", "In -2.21 1.49 -0.68", "In 0.81 -3.73 1.82", "In 0.87 1.54 -3.48", "In -1.91 -0.86 -3.45", "In -1.56 -3.77 -0.89", "In -1.99 -1.30 1.87", "O -0.20 -0.03 -4.38", "O -3.12 0.03 -1.97", "O -2.78 -2.57 0.32", "O -0.62 -2.56 2.93", "O -0.65 -4.83 0.72", "O -0.76 -2.36 -2.35", "O 2.15 0.12 -2.36", "O -3.01 0.15 0.82"], "next_state_found": {"method": "HSE06", "higher_by_eV": {"HSE06": 0.04}, "net_spin_μB": 1, "structure": "One O lies between the sites, with 1 C at 1.26 Å, 2 O at 2.15 to 2.76 Å and 2 In at 2.28 to 2.36 Å. One W lies on a 6-fold site of In, with 5 O at 1.84 to 2.10 Å and 1 C at 2.17 Å. One C lies between the sites, with 2 O at 1.26 to 1.29 Å, 1 W at 2.17 Å and 1 In at 2.59 Å. A 4-fold site of O is empty, 1.08 Å from the O, 4.18 Å from the W and 2.17 Å from the C. A 4-fold site of O is empty, 2.99 Å from the O, 4.02 Å from the W and 3.59 Å from the C. The two empty sites are 3.56 Å apart. Its largest moments, in μB, are 0.24 on In and 0.11 on In."}}, {"method": "HSE06", "charge": 5, "stable_for_fermi_levels_eV": [1.11, 1.27], "net_spin_μB": 0, "structure": "One O lies between the sites, with 1 C at 1.25 Å, 2 O at 2.16 to 2.78 Å and 2 In at 2.36 Å. One W lies on a 6-fold site of In, with 5 O at 1.84 to 2.01 Å and 1 C at 2.17 Å. One C lies between the sites, with 2 O at 1.25 to 1.29 Å, 1 W at 2.17 Å and 1 In at 2.58 Å. A 4-fold site of O is empty, 1.12 Å from the O, 4.22 Å from the W and 2.20 Å from the C. A 4-fold site of O is empty, 2.96 Å from the O, 4.06 Å from the W and 3.59 Å from the C. The two empty sites are 3.56 Å apart. Of the host's other atoms, these have drawn together: In–In from 3.84 to 3.21 Å.", "energy_eV": {"HSE06": -4474.3}, "of_which_Kumagai_Oba_correction_eV": 3.608, "nearest_atoms": ["O -0.36 0.19 -0.73", "W 1.04 1.08 1.98", "C -0.09 1.07 0.12", "O -0.69 2.20 -0.04", "In 0.94 -1.78 -0.68", "O 2.12 0.30 3.27", "O 2.00 2.38 1.06", "O 0.06 2.40 2.88", "O -0.40 -0.11 2.51", "O 1.94 -0.24 0.76", "In 0.92 -3.90 1.74", "In 0.97 1.15 -3.31", "In -1.77 -1.69 1.84", "In -1.40 -4.02 -0.78", "In -2.50 1.17 -0.79", "In -1.74 -1.18 -3.34", "O 2.10 -0.29 -2.13", "O -0.14 -0.27 -4.42", "O -0.58 -2.51 -2.15", "O -2.77 -2.92 0.39", "O -0.50 -2.88 3.11", "O -0.56 -5.21 0.81", "O -3.20 -0.35 -1.98", "O -2.88 -0.17 0.87", "In 0.93 3.85 -0.46"], "next_state_found": {"method": "HSE06", "higher_by_eV": {"HSE06": 0.05}, "net_spin_μB": 0, "structure": "One W lies on a 6-fold site of In, with 5 O at 1.83 to 2.36 Å and 1 C at 1.93 Å. One C lies between the sites, with 2 O at 1.31 to 1.38 Å and 1 W at 1.93 Å. A 4-fold site of O is empty, 2.26 Å from the W and 2.09 Å from the C. Those two atoms are 1.93 Å apart. Of the host's other atoms, these have drawn apart: In–O from 2.18 to 2.88 Å and In–O from 2.23 to 3.16 Å."}}, {"method": "HSE06", "charge": 4, "stable_for_fermi_levels_eV": null, "net_spin_μB": 1, "structure": "One C lies between the sites, with 1 O at 1.28 Å, 1 W at 1.92 Å and 1 In at 2.48 Å. One W lies on a 6-fold site of In, with 1 C at 1.92 Å and 5 O at 1.94 to 2.09 Å. A 4-fold site of O is empty, 1.05 Å from the C and 2.15 Å from the W. Those two atoms are 1.92 Å apart. Of the host's other atoms, these have drawn apart: In–O from 2.23 to 3.25 Å. Its largest moments, in μB, are 0.40 on C, 0.21 on W, 0.14 on O and 0.13 on O.", "energy_eV": {"HSE06": -4472.902}, "of_which_Kumagai_Oba_correction_eV": 2.29}, {"method": "HSE06", "charge": 3, "stable_for_fermi_levels_eV": [1.27, 1.81], "net_spin_μB": 0, "structure": "One C lies 0.77 Å from a 4-fold site of O, with 1 O at 1.49 Å, 1 W at 1.89 Å and 2 In at 2.40 to 2.43 Å. One W lies on a 6-fold site of In, with 1 C at 1.89 Å and 5 O at 1.94 to 2.03 Å. Those two atoms are 1.89 Å apart. Of the host's other atoms, these have drawn apart: In–O from 2.23 to 3.00 Å.", "energy_eV": {"HSE06": -4471.768}, "of_which_Kumagai_Oba_correction_eV": 1.355, "nearest_atoms": ["C 0.22 0.22 0.89", "W -0.22 -0.22 -0.89", "O -0.84 -0.82 0.90", "O -1.45 1.18 -1.44", "O 1.12 0.87 -1.76", "O 0.92 -1.70 -1.41", "O -1.68 -1.41 -1.64", "In 2.22 0.00 2.20", "In -0.34 2.20 2.18", "O 1.04 1.27 3.59", "O 1.14 -1.53 3.22"], "next_state_found": {"method": "HSE06", "higher_by_eV": {"HSE06": 0.05}, "net_spin_μB": 0, "structure": "One C lies between the sites, with 1 O at 1.35 Å, 1 W at 1.83 Å and 1 In at 2.43 Å. One W lies on a 6-fold site of In, with 1 C at 1.83 Å and 5 O at 2.00 to 2.11 Å. A 4-fold site of O is empty, 1.06 Å from the C and 2.04 Å from the W. Those two atoms are 1.83 Å apart. Of the host's other atoms, these have drawn apart: In–O from 2.23 to 3.19 Å."}}, {"method": "HSE06", "charge": 2, "stable_for_fermi_levels_eV": null, "net_spin_μB": 1, "structure": "One W lies on a 6-fold site of In, with 5 O at 1.85 to 2.17 Å and 1 C at 1.94 Å. One C lies 0.37 Å from a 4-fold site of O, with 1 W at 1.94 Å, 3 In at 2.27 to 2.46 Å and 3 O at 2.53 to 2.86 Å. Those two atoms are 1.94 Å apart. Its largest moments, in μB, are 0.63 on C and 0.12 on O.", "energy_eV": {"HSE06": -4469.598}, "of_which_Kumagai_Oba_correction_eV": 0.631}, {"method": "HSE06", "charge": 1, "stable_for_fermi_levels_eV": [1.81, 2.6], "net_spin_μB": 0, "structure": "One C lies on a 4-fold site of O, with 1 W at 1.82 Å, 3 In at 2.27 to 2.35 Å and 3 O at 2.70 to 2.93 Å. One W lies on a 6-fold site of In, with 1 C at 1.82 Å and 5 O at 1.93 to 2.40 Å. Those two atoms are 1.82 Å apart.", "energy_eV": {"HSE06": -4468.14}, "of_which_Kumagai_Oba_correction_eV": 0.171, "nearest_atoms": ["C 0.40 0.44 0.68", "W -0.40 -0.44 -0.68", "O -1.66 0.85 -1.36", "O 0.74 -1.87 -1.35", "O -1.40 -1.57 0.56", "O 0.87 0.62 -2.11", "In 2.06 -0.18 2.11", "In -0.48 2.00 2.09", "In 1.71 2.02 -0.45", "O -1.91 -1.73 -2.04", "O 3.27 1.07 0.66", "O 0.86 1.05 3.58", "O 0.94 3.38 1.11"], "next_state_found": {"method": "HSE06", "higher_by_eV": {"HSE06": 0.06}, "net_spin_μB": 0, "structure": "One C lies 0.34 Å from a 4-fold site of O, with 1 W at 1.84 Å, 3 In at 2.23 to 2.36 Å and 2 O at 2.68 to 2.71 Å. One W lies on a 6-fold site of In, with 1 C at 1.84 Å and 5 O at 1.93 to 2.22 Å. Those two atoms are 1.84 Å apart."}}], "search": {"charges_tried": [-1, 0, 1, 2, 3, 4, 5, 6, 7, 8], "r2SCAN_relaxations_in_the_small_cell": 546, "r2SCAN_relaxations_in_the_main_cell": 56, "HSE06_relaxations": 28}, "host_crystal": {"lattice": "relaxed in r²SCAN", "primitive_cell_Å": ["5.0785 5.0785 5.0785", "5.0785 -5.0785 -5.0785", "-5.0785 5.0785 -5.0785"], "atoms_Å": ["In 0.0000 0.0000 0.0000", "In 0.0000 5.0785 0.0000", "In 0.0000 0.0000 -5.0785", "In 5.0785 0.0000 0.0000", "In -2.1945 5.0785 -2.5393", "In 7.2731 0.0000 -2.5393", "In 2.1945 0.0000 -2.5393", "In 2.8840 5.0785 -2.5393", "In 2.5393 2.8840 0.0000", "In 2.5393 2.1945 -5.0785", "In 7.6178 2.1945 0.0000", "In -2.5393 2.8840 -5.0785", "In 0.0000 2.5393 -7.2731", "In 5.0785 2.5393 2.1945", "In 5.0785 2.5393 -2.8840", "In 0.0000 2.5393 -2.1945", "O 0.9685 1.4232 -3.7361", "O 4.1100 3.6553 -1.3424", "O -0.9685 3.6553 -3.7361", "O 6.0471 1.4232 -1.3424", "O 0.9685 8.7339 -1.3424", "O 4.1100 -3.6553 -3.7361", "O -0.9685 6.5017 -1.3424", "O 6.0471 -1.4232 -3.7361", "O 1.3424 6.0471 -3.6553", "O 3.7361 -0.9685 -1.4232", "O 1.3424 4.1100 -1.4232", "O 3.7361 0.9685 -3.6553", "O 3.7361 6.0471 3.6553", "O 1.3424 -0.9685 -8.7339", "O 3.7361 4.1100 1.4232", "O 1.3424 0.9685 -6.5017", "O 1.4232 6.4210 0.9685", "O 3.6553 -1.3424 -6.0471", "O 3.6553 6.4210 -0.9685", "O 1.4232 -1.3424 -4.1100", "O 3.6553 3.7361 -4.1100", "O 1.4232 1.3424 -0.9685", "O 1.4232 3.7361 -6.0471", "O 3.6553 1.3424 0.9685"], "static_permittivity_in_r2SCAN_xx_yy_zz": [10.5, 10.5, 10.5], "supercells": {"small": {"atoms": 80, "nearest_image_Å": 10.2}, "main": {"atoms": 160, "nearest_image_Å": 14.4, "matrix": [[-1, 1, 0], [-1, -1, -2], [-1, -2, -1]], "k_point": [-0.02, 0.52, -0.25]}, "large": {"atoms": 320, "nearest_image_Å": 17.6}}}, "notes_on_the_results": {"notes_with_values_in_HSE06_unless_they_name_another_method": ["C_O–W_In(+8) has more of the host's atoms off their sites than at +1, so its further carriers may be held by the rearranged host as much as by the defect.", "C_O–W_In(+8) has a charge correction of 8.4 eV, so its energy is less sure.", "C_O–W_In(+8) fits a point charge poorly, so its correction may be off by 0.4 eV, by a rough estimate.", "C_O–W_In(+7) has rearranged so that its parts' sites are 4.01 Å apart, against 2.14 Å for the nearest such sites, so its binding and levels aren't those of a plain pair on nearest sites. One on neighbouring sites was 0.38 eV higher.", "C_O–W_In(+7) has more of the host's atoms off their sites than at +1, so its further carriers may be held by the rearranged host as much as by the defect.", "C_O–W_In(+7) moves, in r²SCAN, by -0.23 eV in the large cell, so its energy isn't converged with the size.", "C_O–W_In(+7) has a charge correction of 6.8 eV, so its energy is less sure.", "C_O–W_In(+7) fits a point charge poorly, so its correction may be off by 0.3 eV, by a rough estimate.", "C_O–W_In(+6) has rearranged so that its parts' sites are 4.01 Å apart, against 2.14 Å for the nearest such sites, so its binding and levels aren't those of a plain pair on nearest sites. One on neighbouring sites was 0.11 eV higher.", "C_O–W_In(+6) has more of the host's atoms off their sites than at +1, so its further carriers may be held by the rearranged host as much as by the defect.", "C_O–W_In(+6) has a charge correction of 5.0 eV, so its energy is less sure.", "C_O–W_In(+6) fits a point charge poorly, so its correction may be off by 0.2 eV, by a rough estimate.", "C_O–W_In(+5) has rearranged so that its parts' sites are 4.01 Å apart, against 2.14 Å for the nearest such sites, so its binding and levels aren't those of a plain pair on nearest sites. One on neighbouring sites was 0.05 eV higher.", "C_O–W_In(+5) has more of the host's atoms off their sites than at +1, so its further carriers may be held by the rearranged host as much as by the defect.", "C_O–W_In(+5) has a charge correction of 3.6 eV, so its energy is less sure.", "C_O–W_In(+5) fits a point charge poorly, so its correction may be off by 0.2 eV, by a rough estimate.", "C_O(+6) moves, in r²SCAN, by -0.20 eV in the large cell, so its energy isn't converged with the size.", "C_O(+6) has a charge correction of 5.0 eV, so its energy is less sure.", "C_O(+6) fits a point charge poorly, so its correction may be off by 0.3 eV, by a rough estimate.", "C_O(+5) moves, in r²SCAN, by -0.27 eV in the large cell, so its energy isn't converged with the size.", "C_O(+5) has a charge correction of 3.6 eV, so its energy is less sure.", "C_O(+5) fits a point charge poorly, so its correction may be off by 0.2 eV, by a rough estimate.", "C_O(+4) has a state in which atoms of the host have joined or left their sites, which isn't counted, whether the host or a guest holds the further holes. It would lie under the less positive charges for a Fermi level below 2.35 eV. The state that is given lies 0.23 eV above it.", "The search of C_O–W_In went no further than +8, its own limit, though its parts alone reach +9 in all, so near the valence band a level may be missing and the binding too weak.", "In HSE06 the host traps a hole by itself, 0.11 eV from the band's edge, so a further one that a defect holds no more than 0.05 eV deeper isn't counted."]}, "run_times": ["search of many r²SCAN relaxations, four at a time, in the small cell, 14 runs (80 atoms): 1,055 to 3,733 s each on 16 vCPUs (AMD EPYC).", "r²SCAN relaxation, in the main cell, 65 runs: 64 to 402 s each on 8 vCPUs (AMD EPYC, Intel Xeon).", "HSE06 band edges, in the primitive cell (40 atoms): 15 s on 32 vCPUs (AMD EPYC).", "r²SCAN band edges, in the primitive cell, 2 runs (40 atoms): 7 to 12 s each on 32 vCPUs (AMD EPYC).", "HSE06 relaxation, in the main cell, 29 runs: 6 to 26 s each on one H100.", "r²SCAN relaxation, in the large cell: 54 s on 32 vCPUs (AMD EPYC).", "r²SCAN relaxation, in the large cell, 6 runs: 7 to 14 s each on one H100.", "PBE0 relaxation, in the main cell, 7 runs: 6 to 15 s each on one H100.", "PBE0 band edges, in the primitive cell (40 atoms): 12 s on 32 vCPUs (AMD EPYC)."]}